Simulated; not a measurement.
{"formula": "Y2Mn2C3", "space_group": "C2/m", "property": "electric field gradients and quadrupole couplings", "method": {"name": "r²SCAN", "program": "dft", "known_error": "In our tests on 74 crystals, none a known magnet or with a U, 83 quadrupole couplings lay typically 10% from the measured ones, but small ones can be far off, and in four salts with nearly degenerate d orbitals Fe's Mössbauer splittings were mostly 1.6 to 3 times too large."}, "notes": ["The gradients are for atoms at rest. Vzz is the tensor's principal value of largest size. A coupling is the size of eQVzz/h, for the isotope's tabulated quadrupole moment Q (Stone, IAEA, INDC(NDS)-0833, 2021). A site's number counts its element's sites in the structure's order.", "The gradients are those of the magnetic state, whose order, uneven filling of the orbitals or slight distortion can give a site a gradient or an asymmetry that the structure's symmetry forbids. Where it makes a site's atoms differ, the largest is given. An NQR line leaves out the hyperfine field of that order, which would split it.", "The remaining notes are on the crystal's structure and ground state.", "r²SCAN can give a metal moments that are too large, or that the real one lacks, and can choose the wrong order."], "caution": "Some of these results are doubtful; see the notes after them.", "values": {"sites": {"Y": {"Vzz_1e21_V_per_m2": 9.94, "asymmetry": 0.17}, "Mn": {"Vzz_1e21_V_per_m2": -4.1, "asymmetry": 0.1, "Vzz_axis": "at 65° to its shortest bond (to C)", "isotope": "55Mn", "quadrupole_coupling_size_MHz": 32.7, "highest_NQR_line_MHz": 9.79}, "C1": {"Vzz_1e21_V_per_m2": -1.46, "asymmetry": 0.51}, "C2": {"Vzz_1e21_V_per_m2": 1.48, "asymmetry": 0.25}}}, "structure": {"cell": {"a": 10.329, "b": 3.363, "c": 6.19, "beta": 123.27}, "sites": [["Y", "4i", 0.4265, 0, 0.6664], ["Mn", "4i", 0.1995, 0, 0.0826], ["C", "2a", 0, 0, 0], ["C", "4i", 0.1922, 0, 0.7433]], "relaxed_in": "r²SCAN", "starting_structure": "a calculated one from the Open Quantum Materials Database"}, "ground_state": {"method": "r²SCAN", "program": "dft", "energy_above_hull_meV_per_atom": 59, "magnetic_order": "antiferromagnetic"}, "notes_on_the_results": {"notes": ["By Löwdin's projections, Mn's d orbitals hold 5.73 electrons, and dxy + dx²−y² − (dxz + dyz)/2 − dz² is −0.20, with z along the axis of Vzz. These counts move charge from anions to cations, so they compare only between sites with like neighbours, and to about 0.03 electron. A positive imbalance makes Vzz more positive, but uneven p orbitals, which aren't counted, often outweigh it.", "At Y, C1 and C2, a coarser mesh of k-points may change the gradient by up to a quarter, or by 0.04 × 10²¹ V/m² where it is small.", "The remaining notes are on the crystal's structure and ground state.", "Another structure of this formula, one built by analogy with a form of Y₂Cr₂C₃, in space group C2/m too but with its atoms arranged differently, lies 31 meV per atom below the crystal."]}, "run_times": {"this_property": ["r²SCAN single point with electric field gradients, 2 runs (7 atoms, spin-polarised): 55 s (2,304 k-points) and 3.0 min (4,608 k-points) on 16 vCPUs (AMD EPYC).", "r²SCAN single point (7 atoms, 1,080 k-points, spin-polarised): 47 s on 16 vCPUs (AMD EPYC).", "Together these used 75 vCPU-minutes."]}}